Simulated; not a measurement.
{"material": "amorphous SiO₂/largely crystalline HfO₂ with an oxide layer of 50% Ge and 50% Zr", "family": "dipole layers between amorphous silica and largely crystalline hafnia", "design": {"dopant": "Ge", "codopant": "Zr", "share": 50}, "added_cations_1e14_per_cm2": {"Ge": 3.63, "Zr": 3.63}, "method": "Learned potentials made this structure. NEP89 quenched the two films, and PET-MAD relaxed them, and then, with every mass set to 25 u, melted the middle of the stack at 5000 K, held it at 3200 K for 4.5 ps, cooled it to 1400 K in 9 ps and then to 100 K, and relaxed it. r²SCAN at 500 eV (PAW, Γ point, dipole correction) then relaxed it for up to 12 steps, towards 0.12 eV/Å. Atoms tagged 0 stayed where the potentials put them, and those tagged 2 moved as one body. The undoped stacks' and crystalline oxides' values were calculated beforehand in the DFT code, with the same PAW files. A threshold shift is the vacuum step of a blank, which is the same stack with a layer of HfO₂, less this stack's.", "check_against_measurements": "This method missed its check: for six elements, differences between mean shifts were 0.32 V off, where 0.25 was allowed and predicting no change gives 0.44. That supports a large change's direction, and not its size. The other quantities are unchecked. No measured shift was compared for Ge. No measured shift was compared for Zr.", "limits": "There is no silicon channel, gate metal or fixed charge, and the layer was put at the interface by hand. The potentials have no explicit long-range electrostatics. PET-MAD's energies favour large dipoles more than r²SCAN's do, so it probably exaggerates differences between layers. The slab's free faces can set its gap. The melt's height is fixed by an assumed volume for each oxide, which the added thickness mostly repeats.", "note": "This is one small glass. Its step scatters from glass to glass by 0.6 to 1.2 V, depending on the layer, so only the mean of many is a prediction. A state's shares are as the DFT code divides it among the atoms, and another division would give other shares.", "zero_of_the_shifts": "The blank only adds HfO₂ to HfO₂, which should shift nothing, yet its vacuum step lies 0.26 ± 0.05 V from that of the stack with no layer, for an unknown cause. So the zero of these shifts is unsure by about that much, and those from the blank were mostly more negative than the measured ones. This layer's mean shift is negative from the blank and positive from the stack with no layer, so the calculation doesn't show which way it moves a threshold.", "threshold_shift_of_all_cells_V": {"mean": -0.046, "standard_error": 0.062, "cells": 127, "mean_from_the_stack_with_no_layer": 0.218}, "r2SCAN": {"vacuum_step_hafnia_less_silica_eV": -2.085, "slab_gap_eV": 3.984, "highest_filled_state_shares": {"Si": 0.01, "O": 0.95, "Hf": 0.03, "Ge": 0.0, "Zr": 0.01}, "lowest_empty_state_shares": {"Si": 0.0, "O": 0.4, "Hf": 0.48, "Ge": 0.01, "Zr": 0.1}, "threshold_shift_V": 0.837, "largest_force_left_eV_per_angstrom": 0.087, "dopants": {"Ge": {"effective_coordination_number": 4.43, "oxygen_bond_angstrom": 1.787, "share_of_its_oxygens_on_Si": 0.33, "share_of_its_oxygens_on_Hf": 0.5}, "Zr": {"effective_coordination_number": 5.4, "oxygen_bond_angstrom": 2.098, "share_of_its_oxygens_on_Si": 0.3, "share_of_its_oxygens_on_Hf": 0.7}}, "Si_O_Si_bridges": 41, "oxygens_on_one_Si": 14, "O_O_bonds": 0}, "structure_from_the_learned_potentials": {"cell_angstrom": [10.5, 10.5, 29.0], "elements": "Si O O O O O O Si O Si O O Si O Si Si O O O O O O O Si O Si Si Si O Si O O Si O Si O O O Si Si O O O O O O Si Si O O O O O O Si Si O O O O O Si Si O O O O Si O Si O Si Hf O O Hf O O Hf Hf Hf O O Hf O O Hf O O O O O O Hf Hf O O Hf O O O O O O O O Hf O O Hf O O Hf Hf O O Hf O O O O O O Hf O Hf O O O Hf O O O Hf Hf Hf Hf O O O O O Hf Hf Ge O Zr O O O O O Zr O O O Zr Ge Ge O O O O Zr O O Ge O", "tags": "111010101010111010011001010101100011111010010110000111001101001101000001211112221112221121212212111211121112221221221211222121111212212121212222111111111111111111111111", "positions_angstrom": [[5.594, 3.821, 12.947], [1.042, 3.126, 9.544], [9.968, 7.541, 19.221], [4.388, 4.452, 6.114], [1.934, 8.272, 11.581], [7.135, 4.186, 6.047], [9.352, 5.944, 14.687], [8.097, 5.47, 6.422], [6.378, 2.67, 12.089], [2.338, 1.19, 5.858], [6.412, 1.264, 9.859], [5.652, 2.505, 7.491], [5.1, 7.855, 9.739], [7.784, 6.066, 10.187], [8.333, 7.267, 14.872], [0.326, 8.301, 8.483], [7.484, 9.859, 12.861], [5.387, 7.601, 8.091], [7.51, 8.94, 7.025], [4.969, 0.146, 14.512], [3.434, 6.749, 12.852], [2.685, 3.723, 7.826], [7.8, 0.941, 7.615], [0.849, 4.368, 10.678], [9.202, 10.196, 5.469], [7.305, 2.229, 10.83], [0.176, 9.542, 5.801], [2.389, 7.981, 13.089], [9.549, 5.746, 5.721], [2.781, 1.29, 11.129], [10.483, 5.724, 10.253], [5.148, 8.707, 5.83], [6.307, 1.23, 8.263], [0.181, 9.492, 7.415], [2.5, 9.084, 10.308], [2.342, 4.929, 11.142], [9.582, 8.072, 9.465], [4.191, 6.592, 10.218], [7.412, 4.897, 9.135], [5.132, 10.328, 6.086], [6.686, 4.364, 14.019], [1.743, 5.409, 5.886], [5.978, 4.854, 8.328], [8.974, 7.529, 11.844], [0.517, 6.892, 7.693], [3.353, 1.953, 9.74], [3.684, 5.774, 11.525], [0.481, 6.482, 6.119], [0.49, 7.967, 5.333], [2.345, 2.781, 5.4], [3.814, 0.568, 5.54], [6.31, 8.15, 10.825], [1.797, 8.438, 9.06], [8.693, 1.553, 11.302], [2.765, 4.144, 6.256], [6.256, 7.944, 6.761], [7.66, 3.501, 9.881], [5.002, 4.9, 11.896], [8.501, 5.274, 7.998], [4.087, 9.118, 10.005], [6.557, 0.323, 5.423], [7.849, 10.387, 6.354], [3.559, 0.394, 13.75], [1.911, 0.066, 10.505], [1.267, 0.123, 5.228], [10.4, 3.855, 11.904], [5.297, 0.058, 7.712], [2.272, 2.344, 8.571], [1.971, 1.234, 7.442], [5.749, 4.013, 6.937], [7.004, 6.656, 6.142], [9.253, 6.778, 10.427], [9.947, 2.052, 23.336], [2.614, 1.49, 14.508], [7.095, 3.755, 20.103], [2.902, 3.96, 18.175], [9.38, 2.482, 18.808], [3.549, 3.801, 23.763], [2.107, 7.3, 22.241], [4.698, 5.549, 23.329], [8.445, 4.117, 14.791], [9.096, 8.694, 14.728], [3.969, 5.67, 18.313], [9.945, 5.551, 23.345], [5.947, 5.55, 21.744], [5.989, 0.299, 23.71], [0.578, 1.888, 19.649], [1.531, 3.848, 20.012], [8.798, 7.303, 23.772], [4.498, 3.556, 19.505], [8.801, 0.308, 23.771], [4.854, 7.563, 19.414], [8.798, 3.8, 23.766], [4.696, 9.047, 23.335], [0.828, 8.959, 19.67], [0.697, 9.045, 21.76], [7.036, 2.183, 18.102], [0.53, 5.694, 19.579], [6.845, 5.35, 18.178], [0.74, 3.803, 23.709], [9.186, 5.186, 18.929], [7.125, 7.289, 13.746], [2.446, 8.862, 18.484], [3.225, 9.048, 21.947], [7.176, 7.229, 20.096], [4.944, 9.13, 17.143], [3.71, 7.587, 17.651], [8.476, 2.053, 21.947], [0.741, 0.302, 23.709], [7.362, 7.302, 22.238], [2.056, 10.218, 16.432], [3.549, 7.3, 23.762], [9.948, 9.051, 23.346], [5.549, 5.528, 19.626], [8.476, 9.054, 21.96], [3.221, 5.55, 21.946], [0.604, 9.405, 15.388], [0.704, 2.05, 21.754], [3.45, 3.618, 16.373], [4.548, 1.263, 17.122], [0.695, 5.554, 21.758], [3.228, 2.049, 21.953], [5.99, 3.806, 23.71], [5.786, 1.968, 19.643], [3.55, 0.298, 23.766], [6.063, 9.161, 19.627], [10.098, 0.04, 19.144], [1.915, 0.306, 20.109], [0.352, 7.778, 16.553], [7.363, 0.303, 22.243], [1.804, 7.169, 20.19], [8.474, 5.553, 21.956], [5.989, 7.296, 23.705], [8.206, 7.027, 18.305], [7.36, 3.803, 22.238], [3.014, 0.33, 18.048], [4.696, 2.05, 23.342], [7.77, 7.104, 16.371], [5.95, 2.056, 21.759], [7.142, 0.295, 16.097], [0.739, 7.302, 23.719], [5.95, 9.046, 21.752], [2.111, 3.799, 22.237], [2.112, 0.299, 22.239], [2.894, 3.226, 14.773], [9.655, 0.168, 16.348], [1.191, 6.181, 15.666], [2.799, 9.428, 13.782], [7.197, 0.414, 20.139], [7.63, 9.119, 18.316], [1.946, 2.048, 18.182], [1.731, 2.098, 12.003], [8.471, 0.155, 14.397], [1.515, 4.302, 14.661], [4.299, 3.295, 13.736], [3.006, 6.828, 15.986], [10.276, 1.941, 12.444], [5.416, 0.083, 16.189], [8.071, 3.785, 18.429], [4.686, 0.21, 19.494], [8.45, 3.837, 16.662], [1.177, 7.617, 14.094], [1.349, 5.301, 17.762], [8.467, 0.525, 17.925], [10.408, 0.194, 13.725], [8.94, 2.326, 14.048], [7.389, 8.221, 12.241], [3.894, 0.742, 12.188]]}, "structure_after_r2SCAN": {"cell_angstrom": [10.5, 10.5, 29.0], "elements": "Si O O O O O O Si O Si O O Si O Si Si O O O O O O O Si O Si Si Si O Si O O Si O Si O O O Si Si O O O O O O Si Si O O O O O O Si Si O O O O O Si Si O O O O Si O Si O Si Hf O O Hf O O Hf Hf Hf O O Hf O O Hf O O O O O O Hf Hf O O Hf O O O O O O O O Hf O O Hf O O Hf Hf O O Hf O O O O O O Hf O Hf O O O Hf O O O Hf Hf Hf Hf O O O O O Hf Hf Ge O Zr O O O O O Zr O O O Zr Ge Ge O O O O Zr O O Ge O", "tags": "111010101010111010011001010101100011111010010110000111001101001101000001211112221112221121212212111211121112221221221211222121111212212121212222111111111111111111111111", "positions_angstrom": [[5.658, 3.614, 12.838], [1.034, 3.007, 9.536], [10.001, 6.922, 18.978], [4.388, 4.452, 6.114], [1.927, 7.988, 11.453], [7.135, 4.186, 6.047], [9.438, 5.608, 14.434], [8.097, 5.47, 6.422], [6.561, 2.518, 12.043], [2.338, 1.19, 5.858], [6.416, 1.175, 9.851], [5.652, 2.505, 7.491], [5.094, 7.74, 9.717], [7.845, 5.928, 10.23], [8.388, 6.912, 14.651], [0.326, 8.301, 8.483], [7.523, 9.648, 12.764], [5.387, 7.601, 8.091], [7.51, 8.94, 7.025], [5.047, -0.162, 14.407], [3.542, 6.507, 12.736], [2.685, 3.723, 7.826], [7.8, 0.941, 7.615], [0.865, 4.22, 10.693], [9.202, 10.196, 5.469], [7.418, 2.099, 10.736], [0.176, 9.542, 5.801], [2.454, 7.685, 12.936], [9.549, 5.746, 5.721], [2.876, 1.174, 11.113], [10.534, 5.588, 10.269], [5.148, 8.707, 5.83], [6.307, 1.23, 8.263], [0.181, 9.492, 7.415], [2.5, 8.967, 10.308], [2.387, 4.74, 11.095], [9.62, 7.986, 9.488], [4.221, 6.427, 10.124], [7.428, 4.827, 9.123], [5.132, 10.328, 6.086], [6.695, 4.144, 13.974], [1.743, 5.409, 5.886], [5.978, 4.854, 8.328], [9.05, 7.402, 11.83], [0.517, 6.892, 7.693], [3.356, 1.846, 9.701], [3.764, 5.552, 11.405], [0.481, 6.482, 6.119], [0.49, 7.967, 5.333], [2.345, 2.781, 5.4], [3.814, 0.568, 5.54], [6.328, 7.986, 10.769], [1.819, 8.492, 8.98], [8.816, 1.378, 11.1], [2.765, 4.144, 6.256], [6.256, 7.944, 6.761], [7.697, 3.387, 9.777], [5.088, 4.67, 11.745], [8.501, 5.274, 7.998], [4.088, 8.984, 10.058], [6.557, 0.323, 5.423], [7.849, 10.387, 6.354], [3.656, 0.075, 13.612], [1.917, -0.065, 10.652], [1.267, 0.123, 5.228], [10.409, 3.637, 11.885], [5.297, 0.058, 7.712], [2.272, 2.344, 8.571], [1.971, 1.234, 7.442], [5.749, 4.013, 6.937], [7.004, 6.656, 6.142], [9.32, 6.655, 10.416], [9.967, 1.428, 23.039], [2.674, 1.115, 14.373], [7.129, 3.152, 19.813], [2.937, 3.393, 17.898], [9.456, 1.914, 18.548], [3.569, 3.176, 23.466], [2.127, 6.675, 21.944], [4.718, 4.925, 23.032], [8.508, 3.786, 14.559], [9.148, 8.34, 14.561], [4.008, 5.098, 18.034], [9.965, 4.927, 23.047], [5.967, 4.926, 21.447], [6.009, -0.325, 23.413], [0.642, 1.294, 19.358], [1.569, 3.249, 19.734], [8.818, 6.678, 23.474], [4.532, 2.981, 19.235], [8.821, -0.316, 23.474], [4.914, 6.968, 19.123], [8.818, 3.176, 23.469], [4.716, 8.422, 23.037], [0.867, 8.33, 19.357], [0.717, 8.42, 21.462], [7.132, 1.648, 17.807], [0.563, 5.085, 19.305], [6.884, 4.77, 17.888], [0.76, 3.178, 23.412], [9.213, 4.594, 18.71], [7.134, 7.0, 13.58], [2.524, 8.251, 18.224], [3.245, 8.424, 21.65], [7.208, 6.616, 19.829], [4.966, 8.684, 16.961], [3.794, 7.014, 17.365], [8.496, 1.428, 21.65], [0.761, -0.323, 23.412], [7.382, 6.677, 21.94], [2.202, 9.719, 16.217], [3.569, 6.675, 23.464], [9.968, 8.426, 23.049], [5.586, 4.921, 19.332], [8.496, 8.429, 21.663], [3.241, 4.926, 21.648], [0.666, 9.014, 15.214], [0.724, 1.426, 21.456], [3.525, 3.111, 16.117], [4.723, 0.797, 17.149], [0.715, 4.93, 21.46], [3.248, 1.424, 21.655], [6.01, 3.182, 23.412], [5.8, 1.379, 19.297], [3.57, -0.327, 23.468], [6.099, 8.562, 19.348], [10.154, -0.552, 18.917], [1.969, -0.317, 19.817], [0.416, 7.384, 16.392], [7.383, -0.322, 21.946], [1.844, 6.555, 19.902], [8.494, 4.928, 21.659], [6.009, 6.672, 23.408], [8.247, 6.442, 18.058], [7.38, 3.178, 21.94], [3.102, -0.274, 17.89], [4.716, 1.425, 23.044], [7.829, 6.598, 16.126], [5.97, 1.432, 21.462], [7.227, -0.226, 15.944], [0.759, 6.678, 23.422], [5.97, 8.421, 21.455], [2.131, 3.175, 21.939], [2.132, -0.326, 21.941], [2.918, 2.858, 14.514], [9.754, -0.23, 16.175], [1.184, 5.765, 15.441], [2.928, 9.11, 13.58], [7.256, -0.155, 19.809], [7.696, 8.511, 18.085], [2.044, 1.461, 17.94], [1.887, 2.043, 12.013], [8.579, -0.132, 14.265], [1.524, 3.908, 14.463], [4.333, 3.014, 13.508], [3.032, 6.306, 15.723], [10.397, 1.654, 12.286], [5.501, -0.342, 16.061], [8.134, 3.212, 18.149], [4.724, -0.409, 19.372], [8.575, 3.388, 16.402], [1.249, 7.296, 13.935], [1.374, 4.747, 17.48], [8.515, -0.037, 17.758], [10.497, -0.124, 13.549], [9.01, 1.988, 13.847], [7.422, 8.017, 12.15], [4.017, 0.551, 12.095]]}, "run_times": ["melt and quench of 2 cells with the learned potential PET-MAD, 64 runs (168 atoms): 2,109 to 6,136 s each on 4 vCPUs (AMD EPYC, Intel Xeon).", "r²SCAN relaxation, 128 runs (168 atoms): 109 to 1,569 s each on 16 vCPUs (AMD EPYC, Intel Xeon).", "HSE06 single point, 4 runs (168 atoms): 424 to 1,477 s each on 16 vCPUs (AMD EPYC, Intel Xeon)."]}